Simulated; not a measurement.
{"material": "amorphous Dy₂Zr₂O₇ on monolayer MoS₂", "family": "amorphous insulators on monolayer channels", "design": {"channel": "MoS2", "host": "Zr", "guest": "Dy", "share": 0.5, "nitrogen": 0}, "what": "one periodic stack of amorphous Dy₂Zr₂O₇ and monolayer MoS₂, with two interfaces", "formula": "Dy20Mo12Zr20H8O74S24", "method": "A stack is periodic, with one perfect trigonal prismatic sheet of 12 formula units between the two faces of a film of the insulator. The film was melted and quenched alone by the learned potential PET-MAD, with every mass set to 25 u, and four hydrogens on each face, which extra anions balance (two H₂O in an oxide). Restraints kept it within 21 Å, the anions apart, and each hydrogen on an anion near its face. That potential, with D3's dispersion, laid the sheet on the film and set the stack's height. Then r²SCAN+rVV10 relaxed its atoms for up to about eight steps at Γ, and r²SCAN at one other k-point lined up the sheet and the film's middle by the potentials at their atoms. The insulator's edges are medians over 6 cells of the glass alone, which PET-MAD quenched and r²SCAN relaxed. They are from PBE0 with 1/ε∞ of exact exchange, in one snapshot of PET-MAD's zero-point and 300 K vibrations. The sheet is cut from the 2H crystal, as r²SCAN+rVV10 relaxes that. Its edges are the free sheet's in HSE06, each moved as spin–orbit coupling moves r²SCAN's. The code is our DFT code, but for the crystal, the spin–orbit shifts and the glass's ε∞, which are VASP's.", "check_against_measurements": {"summary": "This method failed its check, against 20 barriers for holes by photoemission on MoS₂ and WS₂ of one or more layers. A change of insulator was 1.31 eV off (root mean square), where 0.5 was allowed and predicting no change gives 1.28. The values were 1.0 eV off, and the worst, one each of TiO₂ and ZnO, 2.5 eV. Three changes of channel on silica were 0.95 eV off, against 0.57. Six conduction edges by internal photoemission were from 0.4 eV too low to 1.4 eV too high. These figures are from before hydrogen was tethered to the anions in the melt. The channel's gap, which the barrier for electrons subtracts, is unchecked, as are the density, the permittivity and the bonds.", "properties": {}}, "known_limit": "Where our DFT code holds a lanthanide's 4f shell in the core, it uses pslibrary's PAW files with an added f projector. That projector was set by agreement with VASP, so a repeat in VASP isn't wholly independent.", "caveats": ["The barriers rest on the dipoles of the film's faces, which the potential and the assumed amount of hydrogen set, and the standard errors leave that out. The potential feels no long-range field, and nothing keeps a film unpolarised. So a stack's barriers are for the film's middle, between faces whose own can differ by 2 eV. An insulator that is grown on a sheet may meet it quite differently, and its screening of the sheet's gap isn't included.", "A stack has a gap if r²SCAN gives it over 0.3 eV at its one k-point. The others are averaged in, and the mean is unsound if they are the majority.", "The learned potential treated Dy as Y. DFT has Dy with its 4f shell in the core, so the edges leave out any 4f levels.", "By our own rule, a cell is partly crystallised if its cations' strongest Bragg peak is over half a perfect crystal's. Glassy ones have 0.15 to 0.4 of it, and some lie between.", "The hybrid's gaps of these glasses can miss those of real films by about 2 eV either way. Silica's is 9.9 eV against a measured 8.9 (Afanas'ev and Stesmans, 2000).", "The quick quench leaves defects in some films, such as molecules of water, or silicon with under four anions."], "against_photoemission": "This very pair wasn't compared. In the check's ZrO₂ on monolayer MoS₂, the barrier for holes is 1.51 eV below one group's measured value. In the check's ZrO₂ on multilayer MoS₂, the barrier for holes is 0.23 eV above one group's measured value. Those two groups' measurements conflict by about 1.7 eV, once the calculated change with thickness is allowed for. This design may miss by another amount.", "this_stack": {"electron_barrier_ev": 3.166, "hole_barrier_ev": 0.522, "r2scan_gap_at_one_k_point_ev": 1.52}, "mean_of_all_stacks": {"electron_barrier_ev": 2.941, "hole_barrier_ev": 0.747, "percent_with_a_gap": 100.0}, "partly_crystallised": false, "strongest_bragg_peak_of_the_cations": 0.369, "closest_pair_across_without_hydrogen": {"atoms": "S–O", "angstrom": 3.04}, "hydrogens_on_no_anion": 0, "oxygens_with_two_or_more_hydrogens": 0, "quench_ps": 14.1, "structure_from_learned_potential": {"lattice_angstrom": [[11.0, 0.0, 0.0], [-5.5, 9.526, 0.0], [0.0, 0.0, 23.891]], "sites_fractional": [["Mo", 0.14, 0.6658, 0.0614], ["S", 0.8076, 0.3325, 0.9958], ["S", 0.8059, 0.3322, 0.1259], ["Mo", 0.3074, 0.9998, 0.0603], ["S", 0.9749, 0.6662, 0.996], ["S", 0.9742, 0.666, 0.1267], ["Mo", 0.1405, 0.1652, 0.0597], ["S", 0.8105, 0.8339, 0.995], ["S", 0.8075, 0.8326, 0.1255], ["Mo", 0.3051, 0.498, 0.0585], ["S", 0.973, 0.1652, 0.9955], ["S", 0.9746, 0.1645, 0.1258], ["Mo", 0.4736, 0.835, 0.0596], ["S", 0.1367, 0.498, 0.9964], ["S", 0.1428, 0.4993, 0.1253], ["Mo", 0.474, 0.3317, 0.0589], ["S", 0.1403, 0.998, 0.9953], ["S", 0.1422, 0.0013, 0.1254], ["Mo", 0.6429, 0.6669, 0.0592], ["S", 0.3065, 0.3314, 0.9937], ["S", 0.3077, 0.3346, 0.123], ["Mo", 0.8077, 0.9984, 0.0605], ["S", 0.4743, 0.6671, 0.9946], ["S", 0.4712, 0.6664, 0.1223], ["Mo", 0.6403, 0.1656, 0.0604], ["S", 0.3043, 0.8314, 0.9961], ["S", 0.3078, 0.8345, 0.1258], ["Mo", 0.8086, 0.4997, 0.0606], ["S", 0.4745, 0.1646, 0.9946], ["S", 0.474, 0.1667, 0.1251], ["Mo", 0.9747, 0.8325, 0.061], ["S", 0.6432, 0.4998, 0.9942], ["S", 0.6398, 0.4977, 0.1242], ["Mo", 0.9731, 0.3313, 0.0613], ["S", 0.6422, 0.0004, 0.9951], ["S", 0.6405, 0.9989, 0.1254], ["O", 0.8861, 0.1908, 0.5529], ["O", 0.2215, 0.5732, 0.869], ["Dy", 0.5343, 0.7772, 0.2797], ["O", 0.3513, 0.2724, 0.2447], ["O", 0.8984, 0.9418, 0.5762], ["Dy", 0.1029, 0.2553, 0.7367], ["O", 0.0585, 0.1187, 0.4763], ["Dy", 0.0874, 0.5758, 0.794], ["O", 0.3887, 0.9288, 0.497], ["O", 0.8742, 0.8586, 0.4651], ["Zr", 0.4036, 0.5523, 0.7444], ["O", 0.4161, 0.8937, 0.8722], ["Dy", 0.8386, 0.4091, 0.2852], ["O", 0.3297, 0.0631, 0.3205], ["O", 0.0612, 0.6023, 0.5891], ["Zr", 0.3946, 0.8116, 0.4292], ["O", 0.7508, 0.4732, 0.575], ["O", 0.6673, 0.625, 0.4915], ["Dy", 0.2453, 0.8274, 0.2849], ["O", 0.3962, 0.4751, 0.5512], ["Zr", 0.1886, 0.1119, 0.2946], ["O", 0.8928, 0.574, 0.4834], ["O", 0.5691, 0.2553, 0.3943], ["O", 0.5349, 0.022, 0.4047], ["O", 0.0628, 0.088, 0.7978], ["Dy", 0.0549, 0.2283, 0.392], ["O", 0.9039, 0.7182, 0.6326], ["O", 0.4864, 0.7518, 0.3673], ["Dy", 0.8269, 0.9841, 0.802], ["Zr", 0.4758, 0.1283, 0.4656], ["Zr", 0.5393, 0.1253, 0.321], ["O", 0.8783, 0.8229, 0.7693], ["Dy", 0.8953, 0.4027, 0.5351], ["O", 0.1203, 0.2588, 0.3008], ["O", 0.6999, 0.8033, 0.8559], ["Zr", 0.5279, 0.4058, 0.5786], ["O", 0.4975, 0.6916, 0.6824], ["O", 0.8667, 0.5368, 0.8304], ["Zr", 0.842, 0.0915, 0.6306], ["Dy", 0.1204, 0.0131, 0.6086], ["Zr", 0.8489, 0.0202, 0.505], ["O", 0.5463, 0.3232, 0.6483], ["O", 0.0731, 0.8464, 0.5251], ["Dy", 0.7656, 0.4757, 0.6752], ["Zr", 0.0485, 0.5902, 0.4007], ["Zr", 0.1003, 0.933, 0.7754], ["O", 0.2567, 0.8839, 0.6122], ["O", 0.9914, 0.3685, 0.2377], ["O", 0.7582, 0.2011, 0.3267], ["O", 0.1567, 0.7973, 0.8095], ["O", 0.6393, 0.8722, 0.4905], ["Dy", 0.7231, 0.632, 0.8115], ["O", 0.4274, 0.6405, 0.4597], ["Zr", 0.7714, 0.2336, 0.4117], ["Zr", 0.1791, 0.4881, 0.2845], ["O", 0.0589, 0.5897, 0.306], ["Dy", 0.2733, 0.2713, 0.5022], ["O", 0.1126, 0.923, 0.6935], ["O", 0.7999, 0.5927, 0.2661], ["O", 0.6465, 0.6377, 0.5947], ["O", 0.5027, 0.3201, 0.4991], ["O", 0.6563, 0.9105, 0.6094], ["Zr", 0.3799, 0.5217, 0.388], ["Zr", 0.5241, 0.6912, 0.5433], ["O", 0.2515, 0.7845, 0.3725], ["O", 0.2636, 0.7728, 0.7131], ["O", 0.5092, 0.0337, 0.7149], ["O", 0.7665, 0.991, 0.7126], ["Zr", 0.3804, 0.9031, 0.7831], ["O", 0.969, 0.3714, 0.443], ["O", 0.5818, 0.5437, 0.3759], ["O", 0.3829, 0.518, 0.3014], ["Dy", 0.4695, 0.7095, 0.8674], ["O", 0.7419, 0.8269, 0.326], ["O", 0.608, 0.6515, 0.229], ["Zr", 0.0755, 0.9353, 0.4431], ["Dy", 0.5494, 0.4628, 0.2826], ["O", 0.8375, 0.4527, 0.3768], ["O", 0.3195, 0.0576, 0.7824], ["Dy", 0.6775, 0.7759, 0.4151], ["Dy", 0.9143, 0.7986, 0.3161], ["O", 0.6955, 0.2493, 0.4879], ["O", 0.0603, 0.0253, 0.3646], ["O", 0.1885, 0.6648, 0.4668], ["O", 0.1945, 0.4794, 0.7478], ["O", 0.6637, 0.579, 0.7223], ["O", 0.6089, 0.3016, 0.2745], ["O", 0.1752, 0.4883, 0.3701], ["O", 0.279, 0.3274, 0.4135], ["Dy", 0.4509, 0.8559, 0.6515], ["Zr", 0.2153, 0.7632, 0.5426], ["Zr", 0.7258, 0.1742, 0.7388], ["O", 0.4819, 0.9478, 0.2776], ["Dy", 0.7279, 0.7712, 0.6721], ["Dy", 0.6798, 0.4647, 0.4391], ["O", 0.8309, 0.0878, 0.4229], ["O", 0.0363, 0.1423, 0.6564], ["O", 0.0904, 0.9196, 0.2603], ["Zr", 0.8473, 0.69, 0.5435], ["O", 0.904, 0.2272, 0.78], ["O", 0.2778, 0.0863, 0.4562], ["O", 0.4919, 0.5476, 0.8189], ["O", 0.6724, 0.3217, 0.7518], ["O", 0.0003, 0.7563, 0.3915], ["O", 0.6259, 0.0261, 0.8098], ["O", 0.3027, 0.6753, 0.2497], ["O", 0.3041, 0.1988, 0.5817], ["O", 0.9733, 0.5666, 0.7145], ["O", 0.3737, 0.7283, 0.5723], ["Zr", 0.0935, 0.7274, 0.6641], ["O", 0.8034, 0.2442, 0.6605], ["O", 0.4144, 0.7348, 0.7859], ["Dy", 0.4501, 0.2307, 0.7269], ["O", 0.3334, 0.3415, 0.7278], ["H", 0.9704, 0.273, 0.2325], ["H", 0.7899, 0.6218, 0.229], ["H", 0.589, 0.6431, 0.1895], ["H", 0.3088, 0.3113, 0.2205], ["H", 0.1718, 0.517, 0.901], ["H", 0.8042, 0.4422, 0.8169], ["H", 0.3328, 0.8704, 0.8933], ["H", 0.615, 0.0497, 0.8477]]}, "structure_after_r2scan": {"lattice_angstrom": [[11.0, 0.0, 0.0], [-5.5, 9.526, 0.0], [0.0, 0.0, 23.891]], "sites_fractional": [["Mo", 0.1036, 0.6784, 0.0528], ["S", 0.7706, 0.3445, 0.9866], ["S", 0.7706, 0.3453, 0.1177], ["Mo", 0.2703, 0.0123, 0.0525], ["S", 0.9379, 0.6791, 0.9868], ["S", 0.9362, 0.678, 0.1178], ["Mo", 0.1031, 0.1782, 0.0519], ["S", 0.7714, 0.8458, 0.9869], ["S", 0.7704, 0.8451, 0.1178], ["Mo", 0.2693, 0.5114, 0.0518], ["S", 0.9363, 0.1782, 0.9867], ["S", 0.9369, 0.1781, 0.1177], ["Mo", 0.4371, 0.8461, 0.0524], ["S", 0.1024, 0.5119, 0.987], ["S", 0.1041, 0.5119, 0.1177], ["Mo", 0.4366, 0.3442, 0.0514], ["S", 0.1035, 0.0115, 0.9867], ["S", 0.1036, 0.0126, 0.1177], ["Mo", 0.605, 0.6784, 0.052], ["S", 0.2693, 0.3448, 0.9863], ["S", 0.2703, 0.3453, 0.117], ["Mo", 0.7701, 0.0114, 0.0523], ["S", 0.4374, 0.679, 0.9872], ["S", 0.437, 0.6781, 0.117], ["Mo", 0.6035, 0.1784, 0.0522], ["S", 0.2692, 0.8452, 0.9879], ["S", 0.2707, 0.8459, 0.1184], ["Mo", 0.7708, 0.5113, 0.0517], ["S", 0.4367, 0.1774, 0.9864], ["S", 0.4372, 0.1791, 0.1177], ["Mo", 0.9371, 0.8455, 0.0524], ["S", 0.6043, 0.5116, 0.986], ["S", 0.6035, 0.5092, 0.1163], ["Mo", 0.9371, 0.3453, 0.0524], ["S", 0.6035, 0.0117, 0.9868], ["S", 0.6037, 0.012, 0.1178], ["O", 0.8823, 0.1889, 0.558], ["O", 0.2294, 0.5485, 0.8649], ["Dy", 0.5514, 0.7871, 0.2844], ["O", 0.3692, 0.2924, 0.2458], ["O", 0.8981, 0.947, 0.5744], ["Dy", 0.0996, 0.2274, 0.7412], ["O", 0.0774, 0.1336, 0.4784], ["Dy", 0.0951, 0.5603, 0.7872], ["O", 0.4125, 0.9436, 0.5024], ["O", 0.8936, 0.8726, 0.4659], ["Zr", 0.4092, 0.5094, 0.7417], ["O", 0.3956, 0.8363, 0.8758], ["Dy", 0.8567, 0.4272, 0.2889], ["O", 0.3492, 0.0777, 0.322], ["O", 0.0764, 0.6135, 0.5905], ["Zr", 0.419, 0.8246, 0.4347], ["O", 0.7777, 0.4833, 0.5824], ["O", 0.6876, 0.6361, 0.4932], ["Dy", 0.2652, 0.8414, 0.2904], ["O", 0.4216, 0.4846, 0.5564], ["Zr", 0.2076, 0.1257, 0.2967], ["O", 0.9112, 0.585, 0.486], ["O", 0.5865, 0.2673, 0.3962], ["O", 0.5552, 0.0353, 0.4079], ["O", 0.0642, 0.0676, 0.8073], ["Dy", 0.0763, 0.2438, 0.3949], ["O", 0.9443, 0.7645, 0.6323], ["O", 0.5078, 0.7641, 0.3718], ["Dy", 0.8303, 0.9577, 0.8044], ["Zr", 0.4957, 0.1403, 0.4685], ["Zr", 0.5586, 0.1393, 0.3237], ["O", 0.8908, 0.8059, 0.767], ["Dy", 0.9161, 0.4144, 0.5371], ["O", 0.141, 0.276, 0.3029], ["O", 0.7097, 0.772, 0.8557], ["Zr", 0.56, 0.4231, 0.5816], ["O", 0.5003, 0.6433, 0.6783], ["O", 0.8717, 0.5038, 0.8248], ["Zr", 0.8296, 0.0711, 0.6311], ["Dy", 0.111, 0.0078, 0.613], ["Zr", 0.8665, 0.0358, 0.5034], ["O", 0.5468, 0.3072, 0.6456], ["O", 0.0935, 0.8618, 0.528], ["Dy", 0.7567, 0.4197, 0.6837], ["Zr", 0.0711, 0.6056, 0.4054], ["Zr", 0.1145, 0.9244, 0.7822], ["O", 0.2754, 0.8773, 0.6227], ["O", 0.0093, 0.3837, 0.2404], ["O", 0.7784, 0.2186, 0.3281], ["O", 0.1537, 0.7747, 0.8158], ["O", 0.6552, 0.8829, 0.4914], ["Dy", 0.7356, 0.6056, 0.8087], ["O", 0.4459, 0.6493, 0.4638], ["Zr", 0.7912, 0.2483, 0.4132], ["Zr", 0.1965, 0.5035, 0.2887], ["O", 0.0781, 0.6075, 0.3098], ["Dy", 0.293, 0.2798, 0.5087], ["O", 0.1586, 0.9581, 0.7007], ["O", 0.8132, 0.6078, 0.2674], ["O", 0.6784, 0.6493, 0.595], ["O", 0.5225, 0.33, 0.5041], ["O", 0.6474, 0.8846, 0.6136], ["Zr", 0.3971, 0.5331, 0.3927], ["Zr", 0.5464, 0.7029, 0.5476], ["O", 0.276, 0.7967, 0.3771], ["O", 0.2473, 0.742, 0.722], ["O", 0.4998, 0.9925, 0.7183], ["O", 0.7533, 0.9593, 0.7169], ["Zr", 0.377, 0.8754, 0.7892], ["O", 0.9885, 0.3832, 0.4464], ["O", 0.5978, 0.5517, 0.3794], ["O", 0.4006, 0.5339, 0.3055], ["Dy", 0.4803, 0.6831, 0.8599], ["O", 0.7577, 0.8281, 0.3267], ["O", 0.6112, 0.6547, 0.2266], ["Zr", 0.0963, 0.9506, 0.4461], ["Dy", 0.5668, 0.4774, 0.2873], ["O", 0.857, 0.4672, 0.3799], ["O", 0.3318, 0.0374, 0.7904], ["Dy", 0.6961, 0.7814, 0.4177], ["Dy", 0.9375, 0.8103, 0.319], ["O", 0.7173, 0.2692, 0.4888], ["O", 0.0802, 0.0394, 0.3662], ["O", 0.2094, 0.6799, 0.4716], ["O", 0.2027, 0.4523, 0.7478], ["O", 0.6819, 0.5582, 0.7211], ["O", 0.6254, 0.3158, 0.2772], ["O", 0.1928, 0.5007, 0.3742], ["O", 0.2984, 0.3397, 0.4181], ["Dy", 0.4451, 0.8074, 0.6628], ["Zr", 0.2408, 0.7812, 0.5474], ["Zr", 0.7108, 0.1337, 0.7446], ["O", 0.5011, 0.9591, 0.2817], ["Dy", 0.7423, 0.7548, 0.677], ["Dy", 0.698, 0.4735, 0.4421], ["O", 0.8504, 0.1024, 0.4226], ["O", 0.0192, 0.121, 0.6616], ["O", 0.1105, 0.934, 0.2621], ["Zr", 0.8694, 0.704, 0.5447], ["O", 0.8965, 0.1957, 0.7834], ["O", 0.299, 0.0992, 0.4584], ["O", 0.5019, 0.5198, 0.8155], ["O", 0.6412, 0.2698, 0.7514], ["O", 0.0252, 0.7725, 0.3947], ["O", 0.6184, 0.9921, 0.8189], ["O", 0.3194, 0.6884, 0.2522], ["O", 0.2972, 0.1858, 0.5855], ["O", 0.9748, 0.5526, 0.7103], ["O", 0.3826, 0.7232, 0.5748], ["Zr", 0.0952, 0.7232, 0.6645], ["O", 0.7906, 0.2186, 0.6682], ["O", 0.4356, 0.7195, 0.7776], ["Dy", 0.4105, 0.1557, 0.7096], ["O", 0.3279, 0.2979, 0.7272], ["H", 0.9886, 0.2874, 0.241], ["H", 0.7937, 0.6387, 0.2322], ["H", 0.5513, 0.6285, 0.1942], ["H", 0.3201, 0.3368, 0.2299], ["H", 0.1881, 0.4533, 0.8782], ["H", 0.8083, 0.4035, 0.822], ["H", 0.2992, 0.7764, 0.8877], ["H", 0.6214, 0.0316, 0.8554]]}, "definitions": "The barrier for holes is the channel's valence edge less the insulator's, and that for electrons is the insulator's conduction edge less the channel's. By our own rule, the glass's valence edge passes over one filled level for every 20 anions, which in oxides usually puts it 0.2 to 0.7 eV under the highest, and with nitrogen can put it further. Its conduction edge passes over up to as many empty levels that are spread over fewer than ten atoms.", "run_times": ["r²SCAN and HSE06 on the channel in our DFT code, 2 runs (3 to 12 atoms): 8 to 30 s each on 16 vCPUs (AMD EPYC, Intel Xeon).", "melt, quench and vibrations of the glass with PET-MAD, 6 runs (99 atoms): 1,645 to 2,192 s each on 4 vCPUs (AMD EPYC).", "r²SCAN relaxation of the glass in our DFT code, 6 runs (99 atoms): 100 to 491 s each on 16 vCPUs (AMD EPYC, Intel Xeon).", "levels of the glass in our DFT code, once with HSE06 and twice with dielectric-dependent PBE0, 6 runs (99 atoms): 226 to 477 s each on 16 vCPUs (AMD EPYC, Intel Xeon).", "melt and quench of the film with PET-MAD, 16 runs (122 atoms): 630 to 2,782 s each on 4 vCPUs (AMD EPYC, Intel Xeon).", "relaxation of the sheet on the film with PET-MAD and D3, 16 runs (158 atoms): 476 to 1,164 s each on 4 vCPUs (AMD EPYC).", "r²SCAN+rVV10 relaxation of the stack in our DFT code, 16 runs (158 atoms): 69 to 206 s each on 16 vCPUs (AMD EPYC, Intel Xeon)."]}